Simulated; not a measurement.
{"formula": "LiCuVO4", "space_group": "Imma", "property": "infrared spectrum", "method": {"name": "r²SCAN, from the harmonic vibrations at Γ and the Born charges, with those charges from Berry phases, and with the electronic permittivity in HSE06", "program": "dft", "known_error": "In our tests of r²SCAN on 200 measured infrared and Raman lines of 41 crystals, half of the frequencies were within 1.6% and nine in ten within 7%, soft ones worst, but no intensity was compared with a measurement; none of those tests was on a magnet."}, "notes": ["In our tests HSE06's electronic permittivity was 5% below the measured one in MnO, and 7 to 25% below PBEsol+U's in four oxides.", "By symmetry, the optical modes are 5Ag + 2B1g + 4B2g + 4B3g, seen in Raman spectra alone; 8B1u + 6B2u + 6B3u, seen in infrared spectra alone; and 4Au, seen in neither.", "Only a few kinds of bond are examined in naming a mode's motion, so it may also stretch others.", "The magnetic order has less symmetry than the atoms, and the modes are averaged over its domains, so any splitting that it causes is left out.", "The lines are at their harmonic, transverse frequencies. Stability away from Γ wasn't calculated. Intensities are areas, averaged over directions and for a mole of the formula as it's written. A relative one has the largest as 100, and is null where symmetry forbids the line. Brackets give the direction of the field that is absorbed. Only the main shares of the kinetic energy are given.", "The remaining notes are on the crystal's structure and ground state.", "r²SCAN can choose the wrong magnetic order, or give one to a crystal that really has none."], "caution": "The crystal's structure or ground state is in some doubt; see the notes after the results.", "structure": {"cell": {"a": 5.638, "b": 5.739, "c": 8.764}, "sites": [["Li", "4c", 0.25, 0.25, 0.25], ["Cu", "4a", 0, 0, 0], ["V", "4e", 0, 0.25, 0.6164], ["O", "8h", 0, 0.0137, 0.7269], ["O", "8i", 0.2366, 0.25, -0.001]], "relaxed_in": "r²SCAN", "starting_structure": "a measured one from the Crystallography Open Database"}, "values": {"infrared_active_lines": 20, "strongest_line_cm-1": 631, "its_intensity_km_per_mol": 2112, "total_intensity_km_per_mol": 5464, "highest_polar_longitudinal_frequency_cm-1": 963, "lines": [{"frequency_cm-1": 108, "symmetry": "B2u (∥ b)", "relative_intensity": 0, "raman_active": false, "kinetic_energy": "Cu 97%"}, {"frequency_cm-1": 146, "symmetry": "B1u (∥ c)", "relative_intensity": 8, "raman_active": false, "kinetic_energy": "Cu 60%, O 20%, V 17%"}, {"frequency_cm-1": 154, "symmetry": "Ag", "relative_intensity": null, "raman_active": true, "kinetic_energy": "V 52%, O 48%", "motion": "shifts VO₄ groups"}, {"frequency_cm-1": 161, "symmetry": "B3g", "relative_intensity": null, "raman_active": true, "kinetic_energy": "O 56%, V 44%", "motion": "shifts VO₄ groups"}, {"frequency_cm-1": 174, "symmetry": "B3u (∥ a)", "relative_intensity": 0, "raman_active": false, "kinetic_energy": "Li 61%, O 21%, Cu 18%"}, {"frequency_cm-1": 178, "symmetry": "B2u (∥ b)", "relative_intensity": 0, "raman_active": false, "kinetic_energy": "Cu 44%, O 30%, V 24%"}, {"frequency_cm-1": 190, "symmetry": "B2g", "relative_intensity": null, "raman_active": true, "kinetic_energy": "O 60%, V 40%", "motion": "shifts VO₄ groups"}, {"frequency_cm-1": 191, "symmetry": "Au", "relative_intensity": null, "raman_active": false, "kinetic_energy": "Cu 82%"}, {"frequency_cm-1": 213, "symmetry": "B3g", "relative_intensity": null, "raman_active": true, "kinetic_energy": "O 83%, V 17%", "motion": "turns VO₄ groups"}, {"frequency_cm-1": 234, "symmetry": "B1g", "relative_intensity": null, "raman_active": true, "kinetic_energy": "O 100%", "motion": "turns VO₄ groups"}, {"frequency_cm-1": 238, "symmetry": "B2u (∥ b)", "relative_intensity": 0, "raman_active": false, "kinetic_energy": "O 84%"}, {"frequency_cm-1": 241, "symmetry": "B3u (∥ a)", "relative_intensity": 5, "raman_active": false, "kinetic_energy": "O 54%, Li 36%"}, {"frequency_cm-1": 245, "symmetry": "B1u (∥ c)", "relative_intensity": 7, "raman_active": false, "kinetic_energy": "Li 65%, Cu 31%"}, {"frequency_cm-1": 250, "symmetry": "B2g", "relative_intensity": null, "raman_active": true, "kinetic_energy": "O 85%, V 15%", "motion": "turns VO₄ groups"}, {"frequency_cm-1": 281, "symmetry": "B1u (∥ c)", "relative_intensity": 13, "raman_active": false, "kinetic_energy": "Cu 46%, Li 28%, O 23%"}, {"frequency_cm-1": 298, "symmetry": "B3u (∥ a)", "relative_intensity": 0, "raman_active": false, "kinetic_energy": "O 44%, Li 33%, V 23%", "motion": "bends VO₄ groups"}, {"frequency_cm-1": 301, "symmetry": "Au", "relative_intensity": null, "raman_active": false, "kinetic_energy": "Li 73%, O 18%"}, {"frequency_cm-1": 306, "symmetry": "Ag", "relative_intensity": null, "raman_active": true, "kinetic_energy": "O 100%", "motion": "bends VO₄ groups"}, {"frequency_cm-1": 328, "symmetry": "B2u (∥ b)", "relative_intensity": 25, "raman_active": false, "kinetic_energy": "Li 88%"}, {"frequency_cm-1": 330, "symmetry": "B3u (∥ a)", "relative_intensity": 7, "raman_active": false, "kinetic_energy": "Li 58%, O 40%"}, {"frequency_cm-1": 344, "symmetry": "Au", "relative_intensity": null, "raman_active": false, "kinetic_energy": "O 75%, Li 23%"}, {"frequency_cm-1": 352, "symmetry": "B1g", "relative_intensity": null, "raman_active": true, "kinetic_energy": "O 100%", "motion": "bends VO₄ groups"}, {"frequency_cm-1": 371, "symmetry": "B1u (∥ c)", "relative_intensity": 0, "raman_active": false, "kinetic_energy": "O 70%, V 16%", "motion": "bends VO₄ groups"}, {"frequency_cm-1": 394, "symmetry": "B3u (∥ a)", "relative_intensity": 2, "raman_active": false, "kinetic_energy": "O 39%, Cu 36%, V 17%", "motion": "stretches Cu–O"}, {"frequency_cm-1": 410, "symmetry": "B2g", "relative_intensity": null, "raman_active": true, "kinetic_energy": "O 97%", "motion": "bends VO₄ groups"}, {"frequency_cm-1": 433, "symmetry": "B1u (∥ c)", "relative_intensity": 0, "raman_active": false, "kinetic_energy": "O 76%", "motion": "bends VO₄ groups"}, {"frequency_cm-1": 449, "symmetry": "B1u (∥ c)", "relative_intensity": 0, "raman_active": false, "kinetic_energy": "Li 85%"}, {"frequency_cm-1": 455, "symmetry": "Ag", "relative_intensity": null, "raman_active": true, "kinetic_energy": "O 84%, V 16%", "motion": "bends VO₄ groups"}, {"frequency_cm-1": 466, "symmetry": "B2u (∥ b)", "relative_intensity": 15, "raman_active": false, "kinetic_energy": "O 78%, Cu 21%", "motion": "stretches Cu–O"}, {"frequency_cm-1": 499, "symmetry": "Au", "relative_intensity": null, "raman_active": false, "kinetic_energy": "O 94%", "motion": "bends VO₄ groups"}, {"frequency_cm-1": 514, "symmetry": "B3g", "relative_intensity": null, "raman_active": true, "kinetic_energy": "O 98%", "motion": "bends VO₄ groups"}, {"frequency_cm-1": 602, "symmetry": "B2g", "relative_intensity": null, "raman_active": true, "kinetic_energy": "O 58%, V 42%", "motion": "stretches V–O antisymmetrically"}, {"frequency_cm-1": 631, "symmetry": "B3u (∥ a)", "relative_intensity": 100, "raman_active": false, "kinetic_energy": "O 67%, V 32%", "motion": "stretches V–O antisymmetrically"}, {"frequency_cm-1": 710, "symmetry": "B1u (∥ c)", "relative_intensity": 23, "raman_active": false, "kinetic_energy": "O 79%, V 19%", "motion": "stretches V–O"}, {"frequency_cm-1": 741, "symmetry": "Ag", "relative_intensity": null, "raman_active": true, "kinetic_energy": "O 83%, V 17%", "motion": "stretches V–O"}, {"frequency_cm-1": 851, "symmetry": "B3g", "relative_intensity": null, "raman_active": true, "kinetic_energy": "O 63%, V 37%", "motion": "stretches V–O antisymmetrically"}, {"frequency_cm-1": 875, "symmetry": "B2u (∥ b)", "relative_intensity": 36, "raman_active": false, "kinetic_energy": "O 64%, V 35%", "motion": "stretches V–O antisymmetrically"}, {"frequency_cm-1": 883, "symmetry": "B1u (∥ c)", "relative_intensity": 16, "raman_active": false, "kinetic_energy": "O 86%", "motion": "stretches V–O"}, {"frequency_cm-1": 888, "symmetry": "Ag", "relative_intensity": null, "raman_active": true, "kinetic_energy": "O 86%", "motion": "stretches V–O"}]}, "ground_state": {"method": "r²SCAN", "program": "dft", "energy_above_hull_meV_per_atom": 5, "magnetic_order": "antiferromagnetic"}, "notes_on_the_results": {"notes": ["The Born charges, as means over directions and each element's atoms, are 1.35 for Li, 2.14 for Cu, 3.89 for V and −1.84 for O. A line's dipole needn't follow from the mean Born charges, since their principal values run from 0.89 to 1.66 for Li, from 1.28 to 2.70 for Cu, from 3.30 to 5.02 for V and from −3.93 to −0.90 for O.", "The remaining notes are on the crystal's structure and ground state.", "Learned potentials relaxed some other structures of this formula and put them higher, and DFT didn't calculate them, so one may still be lower.", "Without a U, the gap in r²SCAN of a compound with moments on an open d shell can be several times too narrow."]}, "run_times": {"this_property": ["r²SCAN finite-difference Γ-point phonons with their ground state (28 atoms, 100 k-points, spin-polarised): 3.3 h on 16 vCPUs (Intel Xeon).", "r²SCAN single point with Berry-phase polarisation, 51 runs (28 atoms, 7×7×7 k-mesh, spin-polarised): 4.1 to 15 min each on 16 vCPUs, summing to 7.3 h.", "HSE06 single point (28 atoms, 30 k-points, spin-polarised): 95 s on 16 vCPUs (Intel Xeon).", "HSE06 DFPT permittivity and Born charges with their ground state (28 atoms, 30 k-points, spin-polarised): 34 min on 32 vCPUs (AMD EPYC).", "Together these used 188 vCPU-hours."]}}